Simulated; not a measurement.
{"formula": "Rh5IrPt2", "space_group": "I4/mmm", "property": "relaxed structure and formation energy", "method": {"name": "r²SCAN", "program": "dft", "known_error": "On alloys and other crystals with few anions or none in our tests, it missed measured formation enthalpies by 0.05 eV per atom and volumes by 1.5% on average. Its competing phases and elements may have used any of our builds. Put on one zero, their energies agreed within 0.13 meV per atom in nine of ten, but about one magnetic run in fifty ended in another state."}, "notes": ["A learned potential took the relaxation's first steps, and DFT finished it. No distortion of lower symmetry was looked for, except any that an order of spins or orbitals brings, so the crystal may be unstable against one.", "The values with spin–orbit coupling rest on a further run, with no atom moved. All the others leave it out.", "The hull is built from a list of measured and predicted phases of these elements, in the same method. Most of those were relaxed by a learned potential and then loosely by DFT, which in a few left the potential's cell as it was.", "In our tests the cohesive energies of 22 transition metals missed by 0.4 eV per atom on average, and a compound carries its elements' errors in proportion.", "The states at the Fermi level are averaged over about 0.1 eV.", "A label such as Rh1 counts that element's sites, in the structure's order.", "The formation energy is relative to fcc Rh, fcc Ir and fcc Pt.", "Our list of phases has no other structure of this formula, so none was compared."], "structure": {"cell": {"a": 3.833, "c": 15.425}, "sites": [["Rh", "2a", 0, 0, 0], ["Rh", "8g", 0, 0.5, 0.1204], ["Ir", "2b", 0, 0, 0.5], ["Pt", "4e", 0, 0, 0.2492]], "relaxed_in": "r²SCAN", "before_relaxation": {"source": "a calculated one from the Alexandria database", "space_group": "I4/mmm", "cell": {"a": 3.87, "c": 15.569}, "sites": [["Rh", "2a", 0, 0, 0], ["Rh", "8g", 0, 0.5, 0.1207], ["Ir", "2b", 0, 0, 0.5], ["Pt", "4e", 0, 0, 0.2492]]}}, "values": {"formation_energy_eV_per_atom": -0.034, "energy_above_hull_meV_per_atom": 3, "cohesive_energy_eV_per_atom": 5.74, "band_gap_eV": 0.0, "states_at_fermi_level_per_eV_per_atom": 1.18, "unenhanced_sommerfeld_coefficient_mJ_per_K2_per_mol_of_atoms": 2.78, "density_g_per_cm3": 16.07, "volume_Å3_per_atom": 14.16, "magnetic_order": "none", "formation_energy_with_spin_orbit_eV_per_atom": -0.04, "band_gap_with_spin_orbit_eV": 0.0, "states_at_fermi_level_with_spin_orbit_per_eV_per_atom": 1.21, "dimensions_of_bonding": 3, "is_polar": false, "nearest_neighbours_Å": {"Rh–Ir": 2.67, "Rh–Rh": 2.67, "Pt–Pt": 2.71}, "neighbours": {"Rh1": "8 Rh at 2.67 Å and 4 Ir at 2.71 Å [cuboctahedron]", "Rh2": "6 Rh (2 at 2.67 and 4 at 2.71 Å), 2 Ir at 2.67 Å and 4 Pt (2 at 2.76 and 2 at 2.78 Å) [cuboctahedron]", "Ir": "12 Rh (8 at 2.67 and 4 at 2.71 Å) [cuboctahedron]", "Pt": "4 Pt at 2.71 Å and 8 Rh (4 at 2.76 and 4 at 2.78 Å) [cuboctahedron]"}, "shortest_distances_of_other_pairs_Å": {"Ir–Ir": 3.83, "Ir–Pt": 3.87}, "lowest_mixture_of_other_formulas": [{"formula": "Rh3Pt", "space_group": "I4/mmm", "share_of_atoms": 0.5, "formation_energy_eV_per_atom": -0.023, "structure_is_from": "the Materials Project"}, {"formula": "Rh2IrPt", "space_group": "P4/mmm", "share_of_atoms": 0.5, "formation_energy_eV_per_atom": -0.05, "structure_is_from": "our own calculations"}], "energy_above_that_mixture_meV_per_atom": 3}, "notes_on_the_results": {"notes": ["No lower state came from starting with parallel or opposed spins. The first, coarse run had moments, which died in the relaxation."]}, "run_times": {"relaxation_and_ground_state": ["The learned potential PET-MAD, first guess at the structure, which DFT may not use (8 atoms): 10 s on 4 vCPUs (AMD EPYC).", "r²SCAN single point, 21 runs: from 7 s (8 atoms, 400 k-points, light settings) to 26 s (16 atoms, 196 k-points, spin-polarised, light settings) on 4 vCPUs (AMD EPYC), summing to 4.8 min.", "r²SCAN relaxation, 3 runs (8 atoms): from 9 s (800 k-points, 3 steps) to 13 s (400 k-points, spin-polarised, 5 steps) on 16 vCPUs (AMD EPYC), summing to 33 s.", "r²SCAN single point with band energies (8 atoms, 400 k-points, bands at 172 k-points): 17 s on 4 vCPUs (AMD EPYC).", "r²SCAN single point with density of states (8 atoms, 243 k-points, 1,944-point k-mesh for the density of states): 16 s on 4 vCPUs (AMD EPYC).", "r²SCAN+SOC single point with density of states (8 atoms, 243 k-points, 1,944-point k-mesh for the density of states): 20 s on 16 vCPUs (AMD EPYC).", "Together these used 36 vCPU-minutes."]}}